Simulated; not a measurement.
{"formula": "Sr3NiPtO6", "space_group": "R-3c", "property": "magnetic ground state among collinear orders", "method": {"name": "r²SCAN+U (U = 2.4 eV on Ni)", "program": "dft", "known_error": "On oxides and halides with a U in our tests, it told rightly whether a magnet has a net moment or is an antiferromagnet in 158 of 184, missed measured ordered moments by 0.3 μB on average, and gave an order to 10 of 11 that really have none. Its competing phases and elements may have used any of our builds. Put on one zero, their energies agreed within 0.13 meV per atom in nine of ten, but about one magnetic run in fifty ended in another state."}, "notes": ["The moments are spins alone, and a site's is that within a sphere whose radius is about 0.4 of its atom's shortest bond.", "The values with spin–orbit coupling rest on a further run, with no atom moved and the spins started along c. All the others leave it out.", "In our tests on oxides of divalent Mn or Ni, the gap in r²SCAN with a U was mostly too narrow, by up to 1.8 eV.", "With spin–orbit coupling a gap in r²SCAN+U is usually too narrow, so it needn't be nearer the real one than the gap without."], "caution": "Some of these results are doubtful; see the notes after them.", "structure": {"cell": {"a": 9.589, "c": 11.201}, "sites": [["Sr", "18e", 0.3649, 0, 0.25], ["Ni", "6a", 0, 0, 0.25], ["Pt", "6b", 0, 0, 0], ["O", "36f", 0.0257, 0.1744, 0.3852]], "relaxed_in": "r²SCAN+U (U = 2.4 eV on Ni)", "starting_structure": "a calculated one from the Materials Project"}, "values": {"magnetic_order": "ferromagnetic", "kind_of_order_is_decided_in_this_method": false, "net_moment_μB_per_formula_unit": 2.0, "magnetisation_T": 0.16, "site_moments_μB": {"Ni": 1.7, "O": 0.04}, "with_spin_orbit": {"sizes_of_spin_moments_μB": {"Ni": 1.7}, "net_spin_moment_μB_per_formula_unit": 2.0}, "without_it_on_the_same_k_points": {"sizes_of_spin_moments_μB": {"Ni": 1.7}, "net_spin_moment_μB_per_formula_unit": 2.0}, "list_of_orders": [{"order": "spins opposed in all of the Ni–Ni pairs at 5.60 Å, 1/3 at 5.84 Å and 2/3 at 6.68 Å", "energy_meV_per_magnetic_atom": -0.9}, {"order": "spins opposed in all of the Ni–Ni pairs at 5.60 Å, all at 5.84 Å and none at 6.68 Å", "energy_meV_per_magnetic_atom": -0.6}, {"order": "spins opposed in half of the Ni–Ni pairs at 5.60 Å, half at 5.84 Å and 1/3 at 6.68 Å", "energy_meV_per_magnetic_atom": -0.5}, {"order": "spins opposed in half of the Ni–Ni pairs at 5.60 Å, half at 5.84 Å and all at 6.68 Å", "energy_meV_per_magnetic_atom": -0.5}, {"order": "parallel spins", "energy_meV_per_magnetic_atom": 0}]}, "measured": ["Measurements find no magnetic order, down to 0.04 K, by muon spin relaxation, on a powder (Anand et al., arXiv:2310.15821, 2023)."], "ground_state": {"method": "r²SCAN+U", "program": "dft", "energy_above_hull_meV_per_atom": 0}, "notes_on_the_results": {"notes": ["By their coarse meshes of k-points, the list's energies can be several meV off.", "The lowest orders that were compared lie within 1 meV per magnetic atom of each other, so in this method the crystal would order only below about 10 K, if at all, unless other pairs of spins couple more strongly.", "The magnetic order is undecided, since the lowest states are too close to rank with confidence. One of them has opposed spins and no net moment, and the values are for another.", "No state is clearly lower than this one, of those found from seven collinear starts. The list's distances and energies, per Ni, are from rougher runs with fewer k-points, on the structure relaxed from parallel spins. With the full k-points, and relaxed only where that promised a gain, the best other state lies 0.9 meV per Ni lower. That is so slight that parallel spins are shown by convention. The gap depends on the order: in r²SCAN+U and on the same k-points, another state, with opposed spins and no net moment, has a gap that is 0.13 eV wider. The list leaves out further states, from −0.3 up.", "The electrons with a U may settle in several states, and this is the lowest that a search found in this cell."]}}